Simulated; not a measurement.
{"formula": "CaFeTa2N4", "space_group": "Cmcm", "property": "orbital make-up of the electronic states", "method": {"name": "r²SCAN, with Löwdin's projections of the states", "program": "our DFT code", "known_error": "In our tests on 61 crystals, our DFT code and VASP agreed within 0.05 eV on a centre and 1 point on a share nine times in ten, but another choice of orbitals often changes a share by 10 to 60% of itself, and typically moves a centre by 0.1 eV, or by 0.3 for an early metal's d and 0.7 for a metal's p."}, "notes": ["Our DFT code projects the states on free atoms' orbitals, made orthogonal by Löwdin's method, and our own script averages over energy, so counts and shares are approximate.", "A shell's centre is the mean energy of the middle 80% of its filled states, over all its element's atoms, and its marks are the means around their 10% and 90% points. Its count includes its share of the bonds, so a formally empty shell has one too.", "What a shell has below the lowest energy that is counted, as in the 2s bands of N, O and F, is left out, so its count can be short.", "Energies are from the Fermi level, and states are counted down to −12 eV. A shell may have gaps between its marks, so its centre is a mean and needn't be a level. Weight in a distant band can pull a mark far out, and the centre too.", "Densities of states are of both spins, and are converged to about 5%, except beside narrow peaks and in dips. Those at the Fermi level are averaged over about 0.1 eV, so beside a steep edge they take in its tail.", "The rest of the states lies in shells that aren't named, such as most elements' outer s, or in no orbital, as between the atoms. Most metals' empty p shells aren't projected on, so their neighbours' counts and shares take in part of that weight.", "The empty d shell of Ca is projected on for the shares, and not for the counts.", "The d shell of Ca is wide enough to take in part of the neighbours' states, so its weight at the Fermi level can be too high.", "These states are calculated without spin–orbit coupling, which would split Ta 5d.", "The remaining notes are on the crystal's structure and ground state.", "r²SCAN can give a metal moments that are too large, or that the real one lacks, and can choose the wrong order.", "r²SCAN puts the magnetic metals Cr, Fe and Co too low in energy beside many of their compounds, so this crystal's energy above the hull may be too high."], "caution": "The crystal's structure or ground state is in some doubt; see the notes after the results.", "structure": {"cell": {"a": 3.097, "b": 10.681, "c": 10.786}, "sites": [["Ca", "4c", 0, 0.1093, 0.25], ["Fe", "4c", 0, 0.8426, 0.25], ["Ta", "8f", 0, 0.3694, 0.0534], ["N", "4a", 0, 0, 0], ["N", "4c", 0, 0.4447, 0.25], ["N", "8f", 0, 0.2705, 0.6088]], "relaxed_in": "r²SCAN", "starting_structure": "a calculated one from the Alexandria database"}, "values": {"filled_shells": {"Fe 3d": {"electrons_per_atom": 6.5, "centre_eV": -3.1, "lower_mark_eV": -6.2, "upper_mark_eV": -0.8}, "Ta 5d": {"electrons_per_atom": 3.1, "centre_eV": -4.87, "lower_mark_eV": -7.3, "upper_mark_eV": -1.2}, "N 2p": {"electrons_per_atom": 4.3, "centre_eV": -5.17, "lower_mark_eV": -7.2, "upper_mark_eV": -2.2}}, "states_at_the_fermi_level_per_eV_per_atom": 0.092, "mean_states_per_eV_per_atom_in_ranges_from_the_fermi_level": {"−1.5 to 0 eV": 0.31, "−0.3 to 0 eV": 0.081, "0 to 0.3 eV": 0.2, "0 to 1.5 eV": 0.35}, "shares_at_the_fermi_level_percent": {"Ta 5d": 41, "Fe 3d": 31, "N 2p": 23, "Ca 3d": 2, "the rest": 4}, "states_at_the_fermi_level_per_eV_per_atom_of_its_element": {"Ca 3d": 0.015, "Fe 3d": 0.23, "Ta 5d": 0.15, "N 2p": 0.042}}, "ground_state": {"method": "r²SCAN", "program": "our DFT code", "energy_above_hull_meV_per_atom": 123, "magnetic_order": "antiferromagnetic"}, "notes_on_the_results": {"notes": ["Within 1.5 eV of the Fermi level the density of states, per eV and atom and averaged over about 0.1 eV, is highest (0.59) at the lower end of that range. Within 1.5 eV of the Fermi level it is lowest (0.070) at −0.10 eV.", "The remaining notes are on the crystal's structure and ground state.", "In its magnetic order, a distortion shifts atoms by up to 0.01 Å, which is averaged out in the structure that is given.", "The ground state's bands, in r²SCAN, touch or overlap only slightly, and that functional can close a real gap."]}, "run_times": {"this_property": ["Our DFT code, r²SCAN single point with density of states, 2 runs (32 atoms, 168 k-points, 792-point k-mesh for the density of states, spin-polarised): 8.2 to 8.8 min each on 16 vCPUs (AMD EPYC).", "Of these, the runs added for the analysis of the shells (methods run: r²SCAN) used 2.4 vCPU-hours.", "Of these, the runs added for the analysis of the Fermi level (methods run: r²SCAN) used 2.2 vCPU-hours.", "A calculation may also rest on runs that weren't added for it."]}}